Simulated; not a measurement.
{"formula": "Cu2AuGaSe4", "space_group": "I-42m", "property": "optical response and colour of a metal", "method": {"name": "r²SCAN", "program": "dft", "known_error": "In our tests on 21 metals, its reflectance near 633 nm missed the measured one by 4 percentage points in the median, but by 19 to 28 in copper, TiN and AuAl₂, and in an earlier test by 38 in VN."}, "notes": ["The spectrum is that of independent particles, without local fields or spin–orbit coupling. The free electrons' damping isn't calculated, but taken as 0.1 eV. The transitions between bands are smeared by 0.1 eV, and their lifetimes, which would smooth peaks and dips, are left out.", "A reflectance is a flat surface's at normal incidence, and the colour is that of its mirror reflection in daylight. They and ε are means over polarisations. The film is free-standing and has that mean ε, and the sunlight is AM1.5G. The sphere is far smaller than the wavelength, and a value for a range is a mean over photon energy. The dip is the lowest clear local minimum from 390 to 750 nm, and its place is only rough.", "r²SCAN puts the filled d bands of Cu too high, so any transitions from them begin too low, in a true metal by some tenths of an eV.", "The lowest plasmon is taken as the first energy at which ε₁ rises through zero with an ε₂ under 2, or under 5 if that zero is sharp. The strongest peak of energy loss can lie far higher."], "values": {"unscreened_plasma_energy_of_free_electrons_eV": 3.26, "polarisation_of_plasmon_and_onset": "none, as they are those of the mean ε", "lowest_plasmon_eV": 1.91, "interband_onset_eV": null, "width_of_clear_window_above_plasmon_eV": 0.49, "reflectance_percent": {"450 nm": 20, "550 nm": 9, "633 nm": 7, "650 nm": 17}, "permittivity_at_633_nm": {"ε1": 0.51, "ε2": 0.91}, "dip_in_reflectance": {"wavelength_nm": 610, "reflectance_percent": 3}, "interband_ε2": {"0.5 eV": 34, "0.75 eV": 24, "1 eV": 11, "1.25 eV": 5.4, "1.5 eV": 2.3, "2 eV": 0.66, "3 eV": 3.1, "5 eV": 7.8}, "colour_CIELAB": {"L*": 37, "a*": -3, "b*": -25, "C*": 25}, "sunlight_absorbed_by_an_opaque_piece_percent": 55, "daylight_through_a_10_nm_film_percent": 89, "width_of_hyperbolic_range_eV": 0.0, "absorption_of_a_small_sphere_in_water_um2_per_um3": {"400 to 700 nm": 9.6, "700 to 1350 nm": 29}, "mean_interband_ε2_from_800_to_2500_nm": 14}, "structure": {"cell": {"a": 5.674, "c": 11.041}, "sites": [["Cu", "4d", 0, 0.5, 0.25], ["Au", "2a", 0, 0, 0], ["Ga", "2b", 0, 0, 0.5], ["Se", "8i", 0.2399, 0.2399, 0.3665]], "relaxed_in": "r²SCAN", "starting_structure": "a calculated one from the Alexandria database"}, "ground_state": {"method": "r²SCAN", "program": "dft", "energy_above_hull_meV_per_atom": 76, "magnetic_order": "none"}, "notes_on_the_results": {"notes": ["The free electrons' plasma energy is 3.26 eV (3.2 across c and 3.3 along c). With the transitions between bands, the lowest plasmon lies at 1.91 eV, where the mean ε₁ rises through zero and ε₂, with the free electrons' part, is 1.1. By axis, the lowest plasmons are: 1.90 eV across c and 1.91 eV along c.", "Up to 8 eV, the mean ε₂ of the transitions between bands has a local peak of 8.8 at 5.2 eV. It is already over 1 at 0.3 eV, the lowest energy that is looked at, so no onset is given. But it falls under 1 higher up. Counting only energies below 5 eV, it stays there longest from 1.89 eV, and that stretch ends at 2.40 eV. It stays under 1 from the plasmon up to 2.40 eV, which is a clear window of 0.49 eV.", "Between 0.5 and 5 eV, a small sphere of it in water absorbs with its most prominent peak at 1.61 eV, where its cross-section for each volume is 83 μm² per μm³ and ε is −3.2 + 1.9i. The sphere's plasmon needs ε₁ near −3.5 and a small ε₂.", "From 7.41 eV to 8 eV, the highest that is looked at, ε₁ is negative for one polarisation and positive for another. But to count as hyperbolic it has to be larger in size than ε₂ in both, and no such range is 0.05 eV wide. Within that stretch it comes nearest at 7.78 eV, where ε is 0.54 + 5.2i across c and −0.64 + 5.9i along c."]}, "run_times": {"this_property": ["r²SCAN single point with independent-particle optics (8 atoms, 392 k-points, 196-point k-mesh for the optics, 119 bands, k·p interpolation between the k-points): 60 s on 4 vCPUs (AMD EPYC)."]}}